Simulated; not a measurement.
{"formula": "RbEuW2O8", "space_group": "C2/c", "property": "effective masses", "method": {"name": "r²SCAN without spin–orbit coupling or phonons, as the bare bands' conductivity masses, averaged over each edge's carriers at 300 K", "program": "The DFT code and BoltzTraP2 26.3.1"}, "notes": ["A carrier's mass is the harmonic mean over directions.", "The distance to the next band is the least at one k-point, among the states within 0.1 eV of the edge.", "The masses are averaged over magnetic domains.", "Spin–orbit coupling on its heavy atoms can change the masses markedly.", "The moments are held in their order, which a real crystal may have lost at 300 K. Another order, even of nearly the same energy, can halve or double a heavy mass.", "Values are capped at 50 mₑ. A heavier mass is only rough, and the interpolation's noise can make it far too light.", "The remaining notes are on the crystal's structure and ground state.", "r²SCAN puts Eu's filled 4f levels too high, which narrows the gap of a compound of divalent Eu or closes it, and its volume can be 5% too small. It also binds trivalent Eu too weakly, by about 0.6 eV for each Eu atom beyond its usual error, in our test against measurement.", "Beside the open 4f shell of trivalent Ce, Eu or Yb, the gap in r²SCAN usually opens at the 4f levels, and was 4 to 8 times too narrow in our tests on five oxides.", "r²SCAN can choose the wrong magnetic order, or give one to a crystal that really has none."], "caution": "Some of these results are doubtful; see the notes after them.", "structure": {"cell": {"a": 10.733, "b": 10.59, "c": 7.627, "beta": 130.47}, "sites": [["Rb", "4e", 0, 0.1978, 0.25], ["Eu", "4e", 0, 0.772, 0.25], ["W", "8f", 0.1938, 0.4991, 0.7319], ["O", "8f", 0.0246, 0.3937, 0.9736], ["O", "8f", 0.1305, 0.0778, 0.6943], ["O", "8f", 0.1879, 0.4297, 0.4374], ["O", "8f", 0.2287, 0.1566, 0.1344]], "relaxed_in": "r²SCAN", "starting_structure": "a calculated one from the Materials Project"}, "values": {"electron_mass_mₑ": 15, "electron_masses_by_direction_mₑ": {"at 8° from the normal to the bc plane": 6.9, "along b": 30, "at 8° from c": "over 50"}, "electron_density_of_states_mass_mₑ": 11, "effective_density_of_conduction_states_at_300_K_per_cm3": 8.6e+20, "distance_to_the_next_conduction_band_of_its_spin_eV": 0.01, "hole_mass_mₑ": 6.8, "hole_masses_by_direction_mₑ": {"at 9° from the normal to the bc plane": 4.3, "along b": 7.8, "at 9° from c": 12}, "hole_density_of_states_mass_mₑ": 5.5, "effective_density_of_valence_states_at_300_K_per_cm3": 3.3e+20, "distance_to_the_next_valence_band_of_its_spin_eV": 0.0}, "ground_state": {"method": "r²SCAN", "program": "dft", "energy_above_hull_meV_per_atom": 0, "magnetic_order": "antiferromagnetic"}, "notes_on_the_results": {"notes": ["Electrons: 6.90 mₑ at 8° from the normal to the bc plane, 30.0 along b and 59 at 8° from c, with a harmonic mean of 15.4. Their density-of-states mass, with all bands and valleys, is 10.6 mₑ. At the edge's own wavevector, the next band of its spin lies 0.19 eV higher. Among the states within 0.1 eV of the edge, that vertical distance falls to about 0.01 eV.", "The gap of these bands, 0.56 eV, is well under HSE06's, 3.33, so their edges may be other states than the real ones, or have other shapes.", "The magnetic cell is twice as large as the crystal's primitive cell. That folds the bands, so the next band can be the same one, brought from another wavevector.", "The remaining notes are on the crystal's structure and ground state.", "Its Eu has a moment of about 6 μB, which marks it as trivalent, or nearly so. The real trivalent ion has no moment in its ground state, since its orbital moment, which is left out here, cancels its spin. r²SCAN also puts its one empty majority-spin 4f level at or just above the Fermi level, which closes any real gap or makes it far too narrow."], "on_the_method": {"known_error": "We have no test on magnets or on bands as narrow as its electrons' and holes', whose masses depend strongly on the functional, and whose real carriers often hop as small polarons."}}, "run_times": {"this_property": ["r²SCAN single point with band energies, 8 runs (48 atoms, 64 k-points, spin-polarised): from 2.2 min (bands at 1 k-point) to 7.4 min (bands at 160 k-points) on 16 vCPUs (Intel Xeon), summing to 39 min.", "BoltzTraP2, band interpolation and Boltzmann transport (48 atoms, 32 bands, 307 irreducible k-points): 8 s on 4 vCPUs (AMD EPYC).", "Together these used 10 vCPU-hours."]}}